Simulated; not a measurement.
{"formula": "PbB2S4", "space_group": "Cccm", "property": "Bader charges", "method": {"name": "r²SCAN, with Bader's analysis of the density", "program": "our DFT code", "known_error": "In our tests on over 100 crystals, our DFT code's and VASP's mean charges of an element differed by 0.01 e in the median, and by about 0.3 e at most, in perchlorates, where our DFT code's match a calculation with all the electrons."}, "notes": ["A Bader charge is not an oxidation state: in a salt it's usually smaller, and in an alloy it also counts how the atoms share the space.", "Our own script averages the atoms' charges, and gives any maximum of the density on a bond between two like atoms of a non-metal or metalloid to those atoms.", "The values leave out spin–orbit coupling.", "The remaining notes are on the crystal's structure and ground state.", "The gap in r²SCAN is typically 20 to 30% too narrow, by our tests.", "With spin–orbit coupling a gap in r²SCAN is usually too narrow, so it needn't be nearer the real one than the gap without."], "structure": {"cell": {"a": 5.177, "b": 10.234, "c": 10.254}, "sites": [["Pb", "4a", 0, 0, 0.25], ["B", "8l", 0.0003, 0.2538, 0], ["S", "8k", 0.25, 0.25, 0.1401], ["S", "8l", 0.2447, 0.89, 0]], "relaxed_in": "r²SCAN", "starting_structure": "a calculated one from the Alexandria database"}, "values": {"mean_charges_e": {"Pb": 1.18, "B": 1.64, "S": -1.11}, "mean_basin_volumes_Å3": {"Pb": 25.1, "B": 3.8, "S": 25.8}}, "ground_state": {"method": "r²SCAN", "program": "our DFT code", "energy_above_hull_meV_per_atom": 17, "magnetic_order": "none"}, "notes_on_the_results": {"notes": ["The remaining notes are on the crystal's structure and ground state.", "The crystal lies 17 meV per atom above another structure of this formula, one built by analogy with a form of SrB₂S₄, in space group P2_1/c."]}, "run_times": {"this_property": ["Our DFT code, r²SCAN single point with Bader charges (14 atoms, 144 k-points): 58 s on 4 vCPUs (Intel Xeon)."]}}